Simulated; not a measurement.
{"formula": "ScPt3", "space_group": "P6_3/mmc", "property": "orbital make-up of the electronic states", "method": {"name": "r²SCAN, with Löwdin's projections of the states", "program": "our DFT code", "known_error": "In our tests on 61 crystals, our DFT code and VASP agreed within 0.05 eV on a centre and 1 point on a share nine times in ten, but another choice of orbitals often changes a share by 10 to 60% of itself, and typically moves a centre by 0.1 eV, or by 0.3 for an early metal's d and 0.7 for a metal's p."}, "notes": ["Our DFT code projects the states on free atoms' orbitals, made orthogonal by Löwdin's method, and our own script averages over energy, so counts and shares are approximate.", "A shell's centre is the mean energy of the middle 80% of its filled states, over all its element's atoms, and its marks are the means around their 10% and 90% points. Its count includes its share of the bonds, so a formally empty shell has one too.", "Energies are from the Fermi level, and states are counted down to −12 eV, or −17 for Sc 3d. A shell may have gaps between its marks, so its centre is a mean and needn't be a level. Weight in a distant band can pull a mark far out, and the centre too.", "Densities of states are of both spins, and are converged to about 5%, except beside narrow peaks and in dips. Those at the Fermi level are averaged over about 0.1 eV, so beside a steep edge they take in its tail.", "The rest of the states lies in shells that aren't named, such as most elements' outer s, or in no orbital, as between the atoms. Most metals' empty p shells aren't projected on, so their neighbours' counts and shares take in part of that weight.", "The d shell of Sc is wide enough to take in part of the neighbours' states, so its weight in the filled states and at the Fermi level can be too high.", "These states are calculated without spin–orbit coupling, which would split Pt 5d."], "structure": {"cell": {"a": 5.618, "c": 9.253}, "sites": [["Sc", "2a", 0, 0, 0], ["Sc", "2c", "1/3", "2/3", 0.25], ["Pt", "6g", 0.5, 0, 0], ["Pt", "6h", 0.8291, 0.6582, 0.25]], "relaxed_in": "r²SCAN", "starting_structure": "a calculated one from the Alexandria database"}, "values": {"filled_shells": {"Sc 3d": {"electrons_per_atom": 1.9, "centre_eV": -2.92, "lower_mark_eV": -5.8, "upper_mark_eV": -0.5}, "Pt 5d": {"electrons_per_atom": 8.9, "centre_eV": -3.35, "lower_mark_eV": -5.5, "upper_mark_eV": -1.1}}, "states_at_the_fermi_level_per_eV_per_atom": 0.73, "mean_states_per_eV_per_atom_in_ranges_from_the_fermi_level": {"−1.5 to 0 eV": 0.86, "−0.3 to 0 eV": 0.67, "0 to 0.3 eV": 0.67, "0 to 1.5 eV": 0.23}, "shares_at_the_fermi_level_percent": {"Pt 5d": 82, "Sc 3d": 7, "the rest": 11}, "states_at_the_fermi_level_per_eV_per_atom_of_its_element": {"Sc 3d": 0.2, "Pt 5d": 0.8}}, "ground_state": {"method": "r²SCAN", "program": "our DFT code", "energy_above_hull_meV_per_atom": 35, "magnetic_order": "none"}, "notes_on_the_results": {"notes": ["Within 1.5 eV of the Fermi level the density of states, per eV and atom and averaged over about 0.1 eV, is highest (1.30) at the lower end of that range. Within 1.5 eV of the Fermi level it is lowest (0.077) at +0.60 eV.", "The remaining notes are on the crystal's structure and ground state.", "The crystal lies 35 meV per atom above another structure of this formula, a measured one (COD 1523300) in space group Pm-3m."]}, "run_times": {"this_property": ["Our DFT code, r²SCAN single point with density of states (16 atoms, 196 k-points, 1,372-point k-mesh for the density of states): 49 s on 16 vCPUs (Intel Xeon)."]}}